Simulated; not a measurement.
{"title": "PH₃(g) → PH₂* + H*, at an adatom and the nearest rest atom (bare In and bare In) on InN(0001)-2×2 with In adatoms", "sort": "dissociative adsorption", "process": "epitaxy on InN from the vapour, or its doping, pretreatment or contamination", "equation": "PH₃(g) → PH₂* + H*", "surface": "InN(0001)-2×2 with In adatoms: the face that ends in In, with one adatom over a second-layer atom (the T4 site) and one rest atom in each 2×2 unit. It is clean. The site is an adatom and the nearest rest atom (In and In), which are bare. In the equation, * marks a group on the surface.", "molecules": ["phosphine"], "series": [{"series": "dissociative adsorption, as the reaction changes (crystal: InN; face: (0001)-2×2 with metal adatoms; cover of the other sites: none; at an adatom and the nearest rest atom (bare In and bare In))", "what_changes": "the reaction", "here": "PH₃(g) → PH₂* + H*"}, {"series": "dissociative adsorption, as the crystal changes (reaction: PH₃(g) → PH₂* + H*; face: (0001)-2×2 with metal adatoms; cover of the other sites: none; site: an adatom and the nearest rest atom)", "what_changes": "the crystal", "here": "InN, at an adatom and the nearest rest atom (bare In and bare In)"}, {"series": "dissociative adsorption, as the face changes (reaction: PH₃(g) → PH₂* + H*; crystal: InN; cover of the other sites: none)", "what_changes": "the face", "here": "(0001)-2×2 with metal adatoms, at an adatom and the nearest rest atom (bare In and bare In)"}], "method": {"slab": "The slab has 8 atomic layers, and was built at the bulk's r²SCAN+rVV10 lattice constants. Its lowest two layers are held, as is the underside's ending of H on three dangling bonds in four and BF₃ on the fourth. The top's reconstruction and cover were chosen, and weren't tested against others. For this record DFT relaxed all but the 45 held atoms of the slab's 120 (In₅₁B₃N₄₈H₉F₉), in a periodic cell of 12.25 by 12.25 Å at 120° (1.30 nm²) that is 30 Å high.", "dft": "Plane-wave PAW DFT in our DFT code, with a cutoff of 570 eV (around which the plane waves fade out), a 2×2 mesh of k-points shifted from Γ by 0.5 and 0.5 of a step, Gaussian smearing of 0.02 eV and a dipole correction. Each gas is one molecule in a box, at the same cutoff. Structures were converged on r²SCAN+rVV10's own forces, to 0.03 eV/Å unless a doubt says otherwise, by our optimiser, in which a learned potential only chooses the next point. Each energy is then a single point with a search for lower electronic states, magnetic ones included. The values in HSE06-D3(BJ), rev-vdW-DF2 and RPBE are such single points on r²SCAN+rVV10's structures, and not those methods' own minima or saddles. RPBE has no dispersion term, so can put a state that dispersion binds, as it does a large adsorbed molecule, far too high.", "search": "Paths were searched with the potential PET-MAD (PET-MAD-S 1.6, learned from r²SCAN without spin), with D3(BJ) added. From 2 choices of reacting atoms it relaxed 112 poses with the bonds half made, tried to climb from 6 of them to saddles, and drove the bonds from 10 other starts, and found 11 paths, repeats included. The choices were of these sorts: PH₂ goes to the In adatom and H to the In rest atom; PH₂ goes to the In rest atom and H to the In adatom. 5 of the lowest paths were then tried in DFT. The record gives one that runs downhill from the gas if there is one, and otherwise the lowest, preferring those without side reactions. Each saddle has a negative curvature in DFT, and was followed down on both sides. A lower path, or another reaction altogether, may exist. Any barrier between the gas and the path's start wasn't searched for in DFT.", "zero_point_terms": "They are harmonic, from the vibrations of 12 atoms at and around the reacting bonds, with all the others held. Each is for r²SCAN+rVV10's own states, and needn't suit a method whose value is between others.", "warnings": "The optimiser's points go through the program's interface for dynamics, which can warn of a trajectory's energy whenever the search jumps to an unrelated structure. A real change of electronic state at a given structure shows against its single point, and is then listed as a doubt."}, "known_errors": ["This sort of step missed our check against measurements. Against 3 measured activation energies of hydrides' and HCl's sticking on Si(001) and Ge(001), with zero-point terms added and the lowest of our mechanisms for each, r²SCAN+rVV10 was off by 0.33 eV on average (98% of their mean size), and too low in each. On the same structures the error was 0.26 eV (77%) in HSE06-D3(BJ), 0.21 eV (62%) in rev-vdW-DF2, 0.19 eV (57%) in RPBE. An apparent activation energy of sticking is only a rough measure of the saddle's energy from the gas.", "In 94 random steps of this kind, a second search with two to four times the tries found a path more than 0.1 eV lower, or one with no barrier, in 6, where barriers averaged 1.0 eV. Six slower ones hadn't ended, and neither search can find a mechanism that wasn't among its routes.", "On our structures, mostly of non-metals, VASP's single points repeated 133 of r²SCAN+rVV10's barriers to 0.008 eV on average (1% of their mean size), and 159 reaction energies to 0.012 eV (1%). A finer k-mesh moved such values by under 0.01 eV on average (under 1%), and by 0.17 eV at most.", "Energies are electronic ones, extrapolated to no smearing, with no zero-point, thermal or entropy terms and no spin–orbit coupling. They hold for this slab and coverage, and the slab's size wasn't varied for this case."], "doubts": ["Some of these results are doubtful; see the notes after them."], "reacting_bonds": {"site_and_mechanism": "PH₂ goes to the In rest atom and H to the In adatom", "bonds_to_form": ["P121–In3", "H122–In119"], "bonds_to_break": ["P121–H122"]}, "outcome": "One saddle was found on the path.", "values": [{"quantity": "barrier", "definition": "The energy of the saddle less that of the path's start.", "eV": {"r²SCAN+rVV10": 0.74, "HSE06-D3(BJ)": 0.79, "rev-vdW-DF2": 0.68, "RPBE": 0.72}, "agreement": "The slab's 3 methods with dispersion span 0.11 eV, or 15% of r²SCAN+rVV10's value.", "zero_point_term_to_add_eV": {"r²SCAN+rVV10": -0.15}}, {"quantity": "saddle's energy from the gas", "definition": "The energy of the saddle less that of the reactants apart. It's negative where the saddle lies below the gas's level.", "eV": {"r²SCAN+rVV10": -0.28, "HSE06-D3(BJ)": -0.38, "rev-vdW-DF2": -0.11, "RPBE": 0.44}, "agreement": "The slab's 3 methods with dispersion agree on the sign, and span 0.27 eV, or 96% of r²SCAN+rVV10's value. RPBE, without dispersion, has the opposite sign to r²SCAN+rVV10.", "zero_point_term_to_add_eV": {"r²SCAN+rVV10": -0.07}}, {"quantity": "reverse barrier", "definition": "The energy of the saddle less that of the path's end.", "eV": {"r²SCAN+rVV10": 1.06, "HSE06-D3(BJ)": 1.12, "rev-vdW-DF2": 0.99, "RPBE": 1.03}, "agreement": "The slab's 3 methods with dispersion span 0.13 eV, or 12% of r²SCAN+rVV10's value.", "zero_point_term_to_add_eV": {"r²SCAN+rVV10": -0.06}}, {"quantity": "adsorption energy", "definition": "The energy of the path's start less that of the reactants apart. It's negative where the gas binds, before it reacts. Only places near the reacting sites were searched.", "eV": {"r²SCAN+rVV10": -1.02, "HSE06-D3(BJ)": -1.17, "rev-vdW-DF2": -0.79, "RPBE": -0.28}, "agreement": "The slab's 3 methods with dispersion agree on the sign, and span 0.38 eV, or 37% of r²SCAN+rVV10's value. RPBE, without dispersion, has the same sign as r²SCAN+rVV10.", "zero_point_term_to_add_eV": {"r²SCAN+rVV10": 0.08}}, {"quantity": "reaction energy", "definition": "The energy of the path's end less that of the reactants apart. It's negative where the step releases energy. The product is the minimum in which this path ends, and may not be the lowest.", "eV": {"r²SCAN+rVV10": -1.34, "HSE06-D3(BJ)": -1.51, "rev-vdW-DF2": -1.1, "RPBE": -0.59}, "agreement": "The slab's 3 methods with dispersion agree on the sign, and span 0.41 eV, or 31% of r²SCAN+rVV10's value. RPBE, without dispersion, has the same sign as r²SCAN+rVV10.", "zero_point_term_to_add_eV": {"r²SCAN+rVV10": -0.01}}, {"quantity": "reaction energy to the lowest product found", "definition": "The same equation's energy, to the lowest product of a separate search over sites and conformers, which a learned potential proposed and DFT relaxed. No path to that product was calculated. This case's series take this value. Its route or site, before it relaxed: PH₂ goes to the In adatom and H to the In rest atom. In it In3 is bonded to H122, N15, N17 and N13; In119 is bonded to P121, In4 and In1; P121 is bonded to H124, H123, In6 and In119; H122 is bonded to In3.", "eV": {"r²SCAN+rVV10": -1.42, "HSE06-D3(BJ)": -1.6, "rev-vdW-DF2": -1.12, "RPBE": -0.61}, "agreement": "The slab's 3 methods with dispersion agree on the sign, and span 0.48 eV, or 34% of r²SCAN+rVV10's value. RPBE, without dispersion, has the same sign as r²SCAN+rVV10."}], "rate_constants": {"about": "log₁₀ of rates in s⁻¹ over one saddle at one site, by harmonic transition-state theory. Each takes its method's energies, and r²SCAN+rVV10's quantum vibrations of the atoms that the zero-point terms cover, with those under 50 cm⁻¹ raised to that. The spread is that of the methods with dispersion. It isn't the whole error, since tunnelling, other paths, anharmonic motion and the other atoms' entropy are left out. None is given where a barrier is too low for the theory, or from a molecule that the method binds by under 3kT. They haven't been checked against measurements, and aren't rates of growth or etching.", "tables": [{"of": "From the gas over the saddle. It's for a free site and an ideal gas at 1 Torr, and holds while adsorbed molecules mostly desorb again. None is given where they would mostly fill the site.", "rates": [{"celsius": 400, "log10_per_second": {"r²SCAN+rVV10": 4.4, "HSE06-D3(BJ)": null, "rev-vdW-DF2": 3.1, "RPBE": -1.0}}, {"celsius": 550, "log10_per_second": {"r²SCAN+rVV10": 4.1, "HSE06-D3(BJ)": 4.7, "rev-vdW-DF2": 3.0, "RPBE": -0.3}, "spread_in_decades": 1.7}, {"celsius": 700, "log10_per_second": {"r²SCAN+rVV10": 3.9, "HSE06-D3(BJ)": 4.4, "rev-vdW-DF2": 3.0, "RPBE": 0.1}, "spread_in_decades": 1.4}]}, {"of": "From the path's start over the saddle. The molecule can desorb instead, so this doesn't rank gases by how readily they react.", "rates": [{"celsius": 400, "log10_per_second": {"r²SCAN+rVV10": 8.0, "HSE06-D3(BJ)": 7.7, "rev-vdW-DF2": 8.5, "RPBE": 8.2}, "spread_in_decades": 0.8}, {"celsius": 550, "log10_per_second": {"r²SCAN+rVV10": 8.9, "HSE06-D3(BJ)": 8.6, "rev-vdW-DF2": 9.3, "RPBE": null}, "spread_in_decades": 0.7}, {"celsius": 700, "log10_per_second": {"r²SCAN+rVV10": 9.5, "HSE06-D3(BJ)": 9.2, "rev-vdW-DF2": 9.8, "RPBE": null}, "spread_in_decades": 0.6}]}, {"of": "Backwards from the path's end over the saddle.", "rates": [{"celsius": 400, "log10_per_second": {"r²SCAN+rVV10": 5.1, "HSE06-D3(BJ)": 4.7, "rev-vdW-DF2": 5.6, "RPBE": 5.3}, "spread_in_decades": 0.9}, {"celsius": 550, "log10_per_second": {"r²SCAN+rVV10": 6.5, "HSE06-D3(BJ)": 6.2, "rev-vdW-DF2": 7.0, "RPBE": 6.7}, "spread_in_decades": 0.8}, {"celsius": 700, "log10_per_second": {"r²SCAN+rVV10": 7.5, "HSE06-D3(BJ)": 7.2, "rev-vdW-DF2": 7.9, "RPBE": 7.7}, "spread_in_decades": 0.7}]}]}, "notes": ["In HSE06-D3(BJ) the total moment of 3 of the states doesn't fit the number of electrons, since levels are partly filled over the k-points. A state with a gap may lie lower in that method.", "In rev-vdW-DF2 the atoms' moments differ much from r²SCAN+rVV10's in the surface before the step.", "In RPBE the atoms' moments differ much from r²SCAN+rVV10's in the surface before the step."], "states": {"about": "All of these are r²SCAN+rVV10's, unless a key names another method. An atom's number is its place in the cell, and a bonded neighbour is any atom within about 1.3 times the sum of the covalent radii, which at a saddle can be a mere contact. Energies count from the surface before the step, with any arriving gas far away. An imaginary wavenumber is from DFT's curvature along a direction that the optimiser's model gave, so its size is a lower limit. Stiff vibrations are the harmonic ones above 1300 cm⁻¹, of the atoms around the reacting bonds alone. Atoms' moments are Hirshfeld's. A slab's gap and edges are those of the whole thin slab at its k-points, surface states and underside included, so they aren't the material's own. Those points omit Γ, so they can overstate even the slab's gap, and serve only to compare states. Where a molecule has no bound empty level, its LUMO is a state of its box. The dipole is the whole cell's, and is positive where its positive end is on top.", "in_order": [{"state": "the surface before the step", "is": "a minimum", "bonded_neighbours_Å": {"In3": "N17 2.11, N15 2.11, N13 2.11", "In119": "In1 2.82, In4 2.84, In6 2.84"}, "bader_charges_e": {"In3": 1.45, "In119": 0.04}, "gap_eV": {"r²SCAN+rVV10": 0.1, "HSE06-D3(BJ)": 0.28}, "band_edges_from_the_vacuum_eV": {"r²SCAN+rVV10": {"highest_filled": -4.46, "lowest_empty": -4.36}, "HSE06-D3(BJ)": {"highest_filled": -4.49, "lowest_empty": -4.21}}, "dipole_e_Å": 1.6}, {"state": "the arriving gas", "is": "a molecule of PH₃", "lengths_Å": {"P121–H122": 1.42}, "stiff_vibrations_per_cm": [2396, 2405, 2406], "bonded_neighbours_Å": {"P121": "H123 1.42, H122 1.42, H124 1.42", "H122": "P121 1.42"}, "bader_charges_e": {"P121": 1.52, "H122": -0.51}, "homo_lumo_gap_eV": {"r²SCAN+rVV10": 6.77, "HSE06-D3(BJ)": 6.92}}, {"state": "the path's start", "is": "a minimum", "energy_eV": -1.02, "lengths_Å": {"P121–In3": 2.71, "H122–In119": 3.8, "P121–H122": 1.41}, "stiff_vibrations_per_cm": [2428, 2446, 2459], "bonded_neighbours_Å": {"In3": "N17 2.13, N15 2.14, N13 2.14, P121 2.71", "In119": "In4 2.82, In6 2.84, In1 2.84", "P121": "H122 1.41, H124 1.41, H123 1.41, In3 2.71", "H122": "P121 1.41"}, "bader_charges_e": {"In3": 1.47, "In119": -0.02, "P121": 1.57, "H122": -0.5, "sum over the atoms from the gas": 0.06}, "moments_muB": {"cell": 1.0, "In118": 0.31, "In11": 0.24, "In2": 0.12}, "gap_eV": {"r²SCAN+rVV10": 0.0, "HSE06-D3(BJ)": 0.0}, "dipole_e_Å": 1.95}, {"state": "the saddle", "is": "a saddle", "energy_eV": -0.28, "lengths_Å": {"P121–In3": 2.57, "H122–In119": 2.33, "P121–H122": 1.75}, "angles_deg": {"H122–P121–In3": 93, "P121–H122–In119": 128}, "imaginary_wavenumber_per_cm": 880, "stiff_vibrations_per_cm": [2296, 2422], "bonded_neighbours_Å": {"In3": "N15 2.15, N13 2.17, N17 2.17, P121 2.57", "In119": "In1 2.83, In4 2.83, In6 2.96", "P121": "H123 1.41, H124 1.43, H122 1.75, In3 2.57", "H122": "P121 1.75"}, "bader_charges_e": {"In3": 1.42, "In119": 0.11, "P121": 0.81, "H122": -0.16, "sum over the atoms from the gas": -0.37}, "moments_muB": {"cell": 1.0, "In118": 0.3, "In11": 0.24}, "gap_eV": {"r²SCAN+rVV10": 0.0, "HSE06-D3(BJ)": 0.0}, "dipole_e_Å": 1.8}, {"state": "the path's end", "is": "a minimum", "energy_eV": -1.34, "lengths_Å": {"P121–In3": 2.55, "H122–In119": 2.03, "P121–H122": 3.49}, "stiff_vibrations_per_cm": [2324, 2354], "bonded_neighbours_Å": {"In3": "N15 2.18, N17 2.19, N13 2.20, P121 2.55", "In119": "H122 2.03, In1 2.83, In4 2.84, In6 3.25", "P121": "H124 1.42, H123 1.43, In3 2.55", "H122": "In6 1.88, In119 2.03"}, "bader_charges_e": {"In3": 1.36, "In119": 0.3, "P121": 0.65, "H122": -0.44, "sum over the atoms from the gas": -0.83}, "moments_muB": {"cell": 1.0, "In118": 0.28, "In11": 0.25, "In10": 0.11}, "gap_eV": {"r²SCAN+rVV10": 0.0, "HSE06-D3(BJ)": 0.0}, "dipole_e_Å": 1.65, "other_bonds_since_the_reactants": "In6–H122 formed"}]}, "structures": {"about": "Positions in Å of the reacting groups and the atoms that hold them, with the vacuum along +z. The slab is periodic in its plane, so two bonded atoms may be printed a cell apart. The minima and saddles are r²SCAN+rVV10's.", "the path's start": "In1 4.09 0.00 17.44; In3 1.03 1.80 17.15; In4 7.14 1.77 17.43; In6 4.08 3.52 17.42; N13 2.06 0.00 16.59; N15 -1.02 1.79 16.58; N17 2.06 3.57 16.59; In119 5.13 1.78 19.40; P121 1.01 1.82 19.86; H122 1.66 2.88 20.50; H123 1.60 0.72 20.52; H124 -0.24 1.85 20.51", "the saddle": "In1 4.06 -0.03 17.41; In3 1.02 1.79 17.29; In4 7.14 1.80 17.35; In6 4.07 3.49 17.36; N13 2.04 0.01 16.59; N15 -1.02 1.79 16.59; N17 2.05 3.55 16.57; In119 5.18 1.65 19.39; P121 1.56 2.19 19.77; H122 3.16 2.81 19.41; H123 1.95 0.95 20.33; H124 0.40 2.43 20.56", "the path's end": "In1 4.02 -0.02 17.35; In3 1.01 1.78 17.42; In4 7.17 1.81 17.40; In6 4.07 3.49 17.23; N13 2.01 0.01 16.59; N15 -1.01 1.79 16.60; N17 2.04 3.54 16.60; In119 5.25 1.44 19.45; P121 1.29 1.76 19.96; H122 4.34 3.21 19.07; H123 1.35 0.33 20.01; H124 -0.11 1.78 20.20"}, "notes_on_the_results": {"doubts": ["In the path's start the surface's own atoms have moments of 1.0 μB in all, which the surface before the step lacks. The values include that change.", "In the path's start, the saddle and the path's end the total moment doesn't fit the number of electrons, since levels are partly filled. That is no true spin state of one reacting site.", "In the lowest product the surface's own In6–In119 parted too. The equation doesn't show that, and its energy includes it."]}, "run_times": ["relaxations with the learned potential PET-MAD and D3(BJ) (120 atoms): 31 s on 8 vCPUs (AMD EPYC).", "search for the step's paths with the learned potential PET-MAD and D3(BJ) (124 atoms): 1,800 s on 16 vCPUs (Intel Xeon).", "r²SCAN+rVV10 relaxation in our DFT code, with the learned potential PET-MAD choosing the steps, 9 runs (120 to 124 atoms): 112 to 565 s each on 16 vCPUs (AMD EPYC).", "r²SCAN+rVV10 single point in our DFT code, with a search for lower electronic states, 15 runs (120 to 124 atoms): 361 to 2,512 s each on 16 vCPUs (AMD EPYC, AMD EPYC 9755, Intel Xeon).", "r²SCAN+rVV10 relaxation of a molecule in our DFT code, with the learned potential PET-MAD choosing the steps (4 atoms): 18 s on 8 vCPUs (AMD EPYC).", "r²SCAN+rVV10 single point of a molecule in our DFT code, with a search for lower electronic states (4 atoms): 18 s on 8 vCPUs (AMD EPYC).", "r²SCAN+rVV10 search for saddles and their ends in our DFT code, with the learned potential PET-MAD choosing the steps, 2 runs (124 atoms): 1,442 to 14,562 s each on 16 vCPUs (AMD EPYC, Intel Xeon).", "search for the lowest product with the learned potential PET-MAD and D3(BJ) (124 atoms): 397 s on 16 vCPUs (AMD EPYC).", "rev-vdW-DF2 single point in our DFT code, with a search for lower electronic states, 2 runs (120 to 124 atoms): 359 to 1,033 s each on 16 vCPUs (AMD EPYC, Intel Xeon Platinum 8488C).", "RPBE single point in our DFT code, with a search for lower electronic states, 2 runs (120 to 124 atoms): 772 to 846 s each on 16 vCPUs (Intel Xeon, Intel Xeon 6975P-C).", "HSE06-D3(BJ) single point in our DFT code, with a search for lower electronic states, 2 runs (120 to 124 atoms): 36 to 48 s each on one H100.", "rev-vdW-DF2 single point of a molecule in our DFT code, with a search for lower electronic states (4 atoms): 39 s on 8 vCPUs (Intel Xeon).", "RPBE single point of a molecule in our DFT code, with a search for lower electronic states (4 atoms): 23 s on 8 vCPUs (Intel Xeon).", "HSE06-D3(BJ) single point of a molecule in our DFT code, with a search for lower electronic states (4 atoms): 37 s on 8 vCPUs (Intel Xeon).", "rev-vdW-DF2 single points on 3 structures in our DFT code, with a search for lower electronic states (124 atoms): 2,679 s on 16 vCPUs (AMD EPYC 9755).", "RPBE single points on 3 structures in our DFT code, with a search for lower electronic states (124 atoms): 1,394 s on 16 vCPUs (AMD EPYC).", "HSE06-D3(BJ) single points on 3 structures in our DFT code, with a search for lower electronic states (124 atoms): 120 s on one H100.", "r²SCAN+rVV10 force constants by finite differences in our DFT code, 4 runs (120 to 124 atoms): 1,024 to 5,644 s each on 16 vCPUs (AMD EPYC, Intel Xeon).", "r²SCAN+rVV10 force constants by finite differences in our DFT code (4 atoms): 140 s on 8 vCPUs (Intel Xeon)."]}